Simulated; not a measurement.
{"formula": "Pb4P6N12S", "space_group": "I-43m", "property": "refractive index and optical absorption", "method": {"name": "r²SCAN by independent particles, moved to HSE06's gap, without excitons, local fields, phonons or spin–orbit coupling", "program": "dft", "known_error": "In our tests on 54 crystals with direct gaps over 1.2 eV, it missed the refractive index measured below the gap by 3% on average, while Abbe numbers were about a quarter too high, and absorption near the edge was often only half the measured."}, "notes": ["If p, d or f levels of Pb form a band edge, spin–orbit coupling mixes them, which can brighten a weak or forbidden transition, though not one that parity forbids.", "The onsets share the error of HSE06's gap. In our tests on 56 compounds of Tl, Pb or Bi, HSE06 without spin–orbit coupling missed the measured gap by 0.5 eV on average, and was usually too wide.", "The remaining notes are on the crystal's structure and ground state.", "The gap in r²SCAN is typically 20 to 30% too narrow, by our tests.", "With spin–orbit coupling a gap in r²SCAN is usually too narrow, so it needn't be nearer the real one than the gap without."], "caution": "Some of these results are doubtful; see the notes after them.", "structure": {"cell": {"a": 8.868}, "sites": [["Pb", "8c", 0.1818, 0.1818, 0.1818], ["P", "12d", 0.25, 0.5, 0], ["N", "24g", 0.1505, 0.1505, 0.466], ["S", "2a", 0, 0, 0]], "relaxed_in": "r²SCAN", "starting_structure": "a guess, made by putting other elements into another crystal's structure, and relaxing or resizing it with learned potentials"}, "values": {"refractive_index_at_long_wavelengths": 2.27, "electronic_permittivity": 5.14, "refractive_index_at_589_nm": 2.36, "abbe_number": 19, "onset_of_direct_absorption_at_1_per_μm_eV": 3.62, "onset_above_band_gap_eV": 0.49, "onset_of_direct_absorption_at_10_per_μm_eV": 4.08, "direct_absorption_at_589_nm_per_μm": 0, "efficiency_of_an_ideal_solar_cell_0.5_μm_thick_by_direct_absorption_percent": 1.0}, "ground_state": {"method": "r²SCAN", "program": "dft", "energy_above_hull_meV_per_atom": 0, "magnetic_order": "none"}, "notes_on_the_results": {"notes": ["Every transition is moved up by 0.58 eV, which makes the least direct gap 3.29 eV, as in HSE06. The band gap in HSE06 is 3.12 eV, and without phonons nothing is absorbed between the two.", "The transition across r²SCAN's least direct gap, at H, is weak: its Kane energy 2|p|²/m is 0.06 eV, as a mean over polarisations. Several states lie at each end, and the Kane energy is summed over those at one end. The first transition at that point whose mean Kane energy is 1 eV or more lies 1.05 eV higher.", "Direct absorption that is under 1 per μm, but can still matter in a thick piece, begins at the least direct gap of 3.29 eV.", "Up to 10 eV, the mean ε₂, smoothed by 0.1 eV, has peaks of 5.1 at 4.3 eV and 9.4 at 7.4 eV.", "Sunlight (AM1.5G) offers 1.3 mA/cm² above the band gap of 3.12 eV, of which a film 500 nm thick on a mirror, with no reflection at its front, absorbs 0.4 by direct transitions. With only the radiative loss of a perfect absorber with that gap, a film's efficiency would be 1.0%.", "Spin–orbit coupling, which is left out, narrows the least direct gap by 0.19 eV, and may move the onsets by as much."]}, "run_times": {"this_property": ["HSE06 single point with band energies (23 atoms, 3×3×3 k-mesh, bands at 3 k-points): 22 s on 16 vCPUs (AMD EPYC).", "r²SCAN single point with independent-particle optics (23 atoms, 4×4×4 k-mesh, 149 bands, k·p interpolation between the k-points): 55 s on 4 vCPUs (AMD EPYC).", "r²SCAN single point with independent-particle optics (23 atoms, 4×4×4 k-mesh, 1 k-point for the optics, 38 empty bands): 26 s on 4 vCPUs (AMD EPYC).", "Together these used 11 vCPU-minutes."]}}